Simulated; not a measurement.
{"formula": "Zn2Ge3O8", "space_group": "P4_332", "property": "vacancy", "of": {"defect": "O vacancy", "site": ["O", "24e", 0.0986, 0.1394, 0.3959], "charge": 0}, "method": {"name": "r²SCAN supercell, relaxed in a fixed cell", "program": "dft", "known_error": "In 25 pure metals the vacancy's energy was 0.3 eV from the measured one on average and up to 1.1 eV off, and O's in twelve oxides 0.8 eV and up to 1.9; no alloy or metallic compound was checked, and of magnetic compounds only two oxides, whose O vacancies were 0.3 and 0.9 eV too high."}, "notes": ["It is in a supercell of 104 atoms that repeats every 11.6 Å.", "In the compound the chemical potential of O is at most its element's, and wherever it is lower, the vacancy costs less by as much.", "Only the neutral defect was calculated, though in a crystal with a gap a charged one may cost less.", "An element's sites are numbered in the order in which the structure lists them.", "The remaining notes are on the crystal's structure and ground state.", "The gap in r²SCAN is typically 20 to 30% too narrow, by our tests."], "structure": {"cell": {"a": 8.217}, "sites": [["Zn", "8c", 0.0026, 0.0026, 0.0026], ["Ge", "12d", 0.125, 0.3714, 0.8786], ["O", "8c", 0.3877, 0.3877, 0.3877], ["O", "24e", 0.0986, 0.1394, 0.3959]], "relaxed_in": "r²SCAN", "starting_structure": "a calculated one from the Materials Project"}, "values": {"formation_energy_with_its_atom_put_in_its_element_eV": 4.27, "the_same_with_no_atom_moved_eV": 5.16, "element_as": "O₂ molecules", "change_of_net_moment_muB": 0.0}, "ground_state": {"method": "r²SCAN", "program": "dft", "energy_above_hull_meV_per_atom": 5, "magnetic_order": "none"}, "notes_on_the_results": {"notes": ["Of the sites that DFT relaxed, the cheapest is O2.", "Relaxing moves the nearest atoms: 2 Ge by between 0.48 Å inwards and 0.37 Å outwards; 1 Zn by 0.15 Å inwards. The distances that shorten by 0.4 Å or more, to under 3.6 Å, are 1 Ge–Zn from 3.35 to 2.60 Å and 2 Ge–O from 3.82 to 3.36 Å.", "The crystal's gap in r²SCAN is 3.35 eV, and the vacancy leaves 2.0 electrons in it, about 0.6 eV above the valence band. Further filled levels lie up to about 0.2 eV above the valence band.", "A learned potential (PET-OMat) gave DFT its first guesses. It also pushed the atoms around this vacancy to look for other minima, and the lowest that it reached in that way led DFT to the same energy as another starting structure. From the undistorted crystal, DFT reached the same energy. Also relaxed: O1, 1.00 eV higher (its largest move is Zn's 0.38 Å and its highest filled level lies about 1.8 eV above the valence band)."]}, "run_times": {"this_property": ["The learned potential PET-OMat, relaxations of a supercell with a vacancy (103 atoms, 2 defect positions): 79 s on 16 vCPUs (Intel Xeon).", "r²SCAN relaxation in a fixed cell, 6 runs (2×2×2 k-mesh): from 49 s (103 atoms, 7 steps) to 94 s (103 atoms, 11 steps) on 16 vCPUs (AMD EPYC), summing to 6.5 min.", "r²SCAN single point, 13 runs (103 atoms): from 23 s (2×2×2 k-mesh) to 75 s (2×2×2 k-mesh, spin-polarised) on 16 vCPUs (AMD EPYC), summing to 11 min.", "r²SCAN single point, 2 runs (52 atoms): 24 s (16 k-points) and 30 s (32 k-points) on 4 vCPUs (AMD EPYC).", "Together these used 5.1 vCPU-hours.", "Its runs, timed or not, include those on the perfect crystal, but not any shared ones behind its element's energy."]}}